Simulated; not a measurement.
{"formula": "Zr3Zn3C", "space_group": "Fd-3m", "property": "surface energy and work function", "of": {"face": "(1 0 0)", "terminations": ["4 Zr, with Zr at 0.72 Å beneath it as cut", "Zr, with 2 Zn at 0.25 Å beneath it as cut"]}, "method": {"name": "r²SCAN on a slab", "program": "dft", "known_error": "In our r²SCAN tests, work functions were 0.2 eV too low on average and up to 0.7 (37 faces of 16 crystals), and five elements' mean surface energies within 21% of measurement; compounds' are untested."}, "notes": ["The surface stress is rough: in our test on one face of a metal, it went from 0.8 to 1.9 N/m with the mesh and the thickness.", "The cut breaks 27.0 Zr–Zn (2.94 to 3.11 Å), 16.2 Zr–Zr (3.21 to 3.29 Å), 10.8 Zn–Zn (2.61 to 2.75 Å) and 5.4 Zr–C (2.30 Å) bonds per nm², for the two new faces together.", "The slab's two sides differ, so its energy and stress are their means, and any pair of numbers is in the order of the terminations.", "The slab is bare and stoichiometric. A learned potential (PET-OMat) chose its cut and starting positions, from which r²SCAN relaxed it, with its middle held. A reconstruction may have been missed, and no other thickness was tried."], "values": {"mean_surface_energy_J_per_m2": 2.1, "work_function_eV": [3.55, 3.91], "mean_tensile_surface_stress_averaged_over_directions_N_per_m": 1.2, "outer_atoms_move_out_from_slab_middle_A": [{"Zr": -0.1}, {"Zr": -0.15}]}, "structure": {"origin_choice": 2, "cell": {"a": 12.182}, "sites": [["Zr", "48f", 0.4342, 0.125, 0.125], ["Zn", "16c", 0, 0, 0], ["Zn", "32e", 0.2047, 0.2047, 0.2047], ["C", "16d", 0.5, 0.5, 0.5]], "relaxed_in": "r²SCAN", "starting_structure": "a calculated one from the Materials Project", "slab": {"atoms": 56, "thickness_A": 12.2, "surface_cell": {"a": 8.61, "b": 8.61, "gamma": 90.0}}}, "ground_state": {"method": "r²SCAN", "program": "dft", "energy_above_hull_meV_per_atom": 0, "magnetic_order": "none"}, "run_times": {"this_property": ["The learned potential PET-OMat, first guess at the structure, which DFT may not use (28 atoms): 11 s on 4 vCPUs (AMD EPYC).", "The learned potential PET-OMat, screening and relaxations of candidate slabs, 4 runs: from 95 s (at most 112 atoms, 1 face) to 5.3 min (at most 184 atoms, 1 face) on 16 vCPUs (AMD EPYC), summing to 13 min.", "r²SCAN relaxation in a fixed cell, 2 runs (cell with vacuum, 5 steps): 5 s (56 atoms, 25 k-points) and 8 s (84 atoms, 15 k-points) on one H100 GPU.", "r²SCAN relaxation in a fixed cell, 3 runs (cell with vacuum): from 41 s (56 atoms, 25 k-points, 5 steps) to 3.1 min (84 atoms, 15 k-points, 7 steps) on 16 vCPUs, summing to 4.8 min.", "r²SCAN single point (56 atoms, 49 k-points, cell with vacuum): 4 s on one H100 GPU.", "r²SCAN single point, 3 runs (28 atoms): from 2.0 min (539 k-points) to 5.7 min (560 k-points) on 4 vCPUs (Intel Xeon), summing to 12 min.", "r²SCAN single point, 4 runs (cell with vacuum): from 38 s (56 atoms, 49 k-points) to 3.6 min (84 atoms, 35 k-points) on 16 vCPUs, summing to 7.2 min.", "Together these used 7.5 vCPU-hours and 17 s of an H100.", "These runs were for 5 cuts of its faces together."]}}